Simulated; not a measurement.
{"formula": "NaBaPS4", "space_group": "P2_1/m", "property": "effective masses", "method": {"name": "r²SCAN+rVV10 without spin–orbit coupling or phonons, as the bare bands' conductivity masses, averaged over each edge's carriers at 300 K", "program": "The DFT code and BoltzTraP2 26.3.1", "known_error": "In our tests against HSE06 with spin–orbit coupling, r²SCAN's mean masses were 8% off for the electrons of 12 semiconductors and 13% off for the holes of nine, which were mostly too light."}, "notes": ["A carrier's mass is the harmonic mean over directions.", "The distance to the next band is the least at one k-point, among the states within 0.1 eV of the edge.", "Coordinates of k are in the reciprocal axes of the conventional cell.", "The remaining notes are on the crystal's structure and ground state.", "The gap in r²SCAN+rVV10 is typically 20 to 30% too narrow, by our tests."], "values": {"electron_mass_mₑ": 0.85, "electron_masses_by_direction_mₑ": {"along b": 0.58, "at 17° from [10−1]": 0.67, "at 2° from [101]": 3.4}, "electron_density_of_states_mass_mₑ": 1.2, "effective_density_of_conduction_states_at_300_K_per_cm3": 3.1e+19, "conduction_bottom_at": "zone-boundary point k = (0.5, 0, 0)", "distance_to_the_next_conduction_band_eV": 0.66, "hole_mass_mₑ": 1.1, "hole_masses_by_direction_mₑ": {"along b": 0.45, "at 22° from [10−1]": 2.4, "at 6° from [101]": 12}, "hole_density_of_states_mass_mₑ": 2.7, "effective_density_of_valence_states_at_300_K_per_cm3": 1.1e+20, "valence_top_at": "near k = (0.42, 0, 0.37)", "distance_to_the_next_valence_band_eV": 0.09}, "structure": {"cell": {"a": 6.612, "b": 6.616, "c": 8.652, "beta": 103.23}, "sites": [["Na", "2e", 0.2277, 0.25, 0.0363], ["Ba", "2e", 0.2226, 0.25, 0.5376], ["P", "2e", 0.7986, 0.25, 0.7263], ["S", "2e", 0.5775, 0.25, 0.8531], ["S", "2e", 0.6813, 0.25, 0.4822], ["S", "4f", 0.0123, 0.5027, 0.2238]], "relaxed_in": "r²SCAN+rVV10", "starting_structure": "a calculated one from the Open Quantum Materials Database"}, "ground_state": {"method": "r²SCAN+rVV10", "program": "dft", "energy_above_hull_meV_per_atom": 30, "magnetic_order": "none"}, "run_times": {"this_property": ["r²SCAN+rVV10 single point with band energies, 6 runs (14 atoms, 30 k-points): from 6 s (bands at 123 k-points) to 29 s (bands at 320 k-points) on 16 vCPUs, summing to 86 s.", "r²SCAN+rVV10 single point with band energies (14 atoms, 30 k-points, bands at 1 k-point): 11 s on 4 vCPUs (Intel Xeon).", "BoltzTraP2, band interpolation and Boltzmann transport (14 atoms, 6 bands, 614 irreducible k-points): 17 s on 4 vCPUs (AMD EPYC).", "Together these used 25 vCPU-minutes."]}}